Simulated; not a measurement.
{"formula": "HfNiRhPd", "space_group": "Pmmm", "property": "orbital make-up of the electronic states", "method": {"name": "r²SCAN, with Löwdin's projections of the states", "program": "our DFT code", "known_error": "In our tests on 61 crystals, our DFT code and VASP agreed within 0.05 eV on a centre and 1 point on a share nine times in ten, but another choice of orbitals often changes a share by 10 to 60% of itself, and typically moves a centre by 0.1 eV, or by 0.3 for an early metal's d and 0.7 for a metal's p."}, "notes": ["Our DFT code projects the states on free atoms' orbitals, made orthogonal by Löwdin's method, and our own script averages over energy, so counts and shares are approximate.", "A shell's centre is the mean energy of the middle 80% of its filled states, over all its element's atoms, and its marks are the means around their 10% and 90% points. Its count includes its share of the bonds, so a formally empty shell has one too.", "Energies are from the Fermi level, and states are counted down to −12 eV, or −17 for Hf 5d. A shell may have gaps between its marks, so its centre is a mean and needn't be a level. Weight in a distant band can pull a mark far out, and the centre too.", "Densities of states are of both spins, and are converged to about 5%, except beside narrow peaks and in dips. Those at the Fermi level are averaged over about 0.1 eV, so beside a steep edge they take in its tail.", "The rest of the states lies in shells that aren't named, such as most elements' outer s, or in no orbital, as between the atoms. Most metals' empty p shells aren't projected on, so their neighbours' counts and shares take in part of that weight.", "These states are calculated without spin–orbit coupling, which would split Hf 5d.", "The remaining notes are on the crystal's structure and ground state.", "r²SCAN can give a metal moments that are too large, or that the real one lacks, and can choose the wrong order."], "values": {"filled_shells": {"Hf 5d": {"electrons_per_atom": 2.9, "centre_eV": -3.09, "lower_mark_eV": -5.2, "upper_mark_eV": -0.8}, "Ni 3d": {"electrons_per_atom": 8.8, "centre_eV": -1.68, "lower_mark_eV": -3.5, "upper_mark_eV": -0.7}, "Rh 4d": {"electrons_per_atom": 8.4, "centre_eV": -2.62, "lower_mark_eV": -4.7, "upper_mark_eV": -0.8}, "Pd 4d": {"electrons_per_atom": 9.2, "centre_eV": -3.67, "lower_mark_eV": -5.1, "upper_mark_eV": -1.5}}, "states_at_the_fermi_level_per_eV_per_atom": 0.59, "mean_states_per_eV_per_atom_in_ranges_from_the_fermi_level": {"−1.5 to 0 eV": 1.33, "−0.3 to 0 eV": 0.54, "0 to 0.3 eV": 0.54, "0 to 1.5 eV": 0.23}, "shares_at_the_fermi_level_percent": {"Ni 3d": 43, "Rh 4d": 26, "Pd 4d": 14, "Hf 5d": 7, "the rest": 10}, "states_at_the_fermi_level_per_eV_per_atom_of_its_element": {"Hf 5d": 0.16, "Ni 3d": 1.01, "Rh 4d": 0.62, "Pd 4d": 0.34}}, "structure": {"cell": {"a": 3.795, "b": 3.831, "c": 4.002}, "sites": [["Hf", "1a", 0, 0, 0], ["Ni", "1g", 0, 0.5, 0.5], ["Rh", "1f", 0.5, 0.5, 0], ["Pd", "1d", 0.5, 0, 0.5]], "relaxed_in": "r²SCAN", "starting_structure": "a calculated one from the Alexandria database"}, "ground_state": {"method": "r²SCAN", "program": "our DFT code", "energy_above_hull_meV_per_atom": 27, "magnetic_order": "ferromagnetic"}, "notes_on_the_results": {"notes": ["Within 1.5 eV of the Fermi level the density of states, per eV and atom and averaged over about 0.1 eV, is highest (2.05) at the lower end of that range. Within 1.5 eV of the Fermi level it is lowest (0.039) at +0.80 eV."]}, "run_times": {"this_property": ["Our DFT code, r²SCAN single point with density of states (4 atoms, 9×9×9 k-mesh, 4,624-point k-mesh for the density of states, spin-polarised): 31 s on 16 vCPUs (AMD EPYC)."]}}